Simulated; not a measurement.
{"formula": "AgF", "space_group": "Fm-3m", "property": "the optical frequencies, with the atoms that move in each", "method": {"name": "lattice dynamics at Γ, starting from the crystal as relaxed in HSE06", "program": "our DFT code", "run_in": "HSE06", "as_run": ["Our DFT code calculated the vibrations at Γ by perturbation theory in HSE06, for the relaxed crystal."], "in_general": "The harmonic frequencies at the zone centre of the primitive cell are calculated in the ground state's own method and magnetic order, for a metal or an insulator. They leave out the longitudinal shift, anharmonicity and the rest of the zone, so they can't show that a crystal is stable. Against 15 or more crystals' measurements, r²SCAN's and HSE06's highest frequency was typically 2 or 3% off, more if soft. Our DFT code gives the force constants, or VASP the forces on displaced atoms, from which our own scripts take them. The scripts impose the crystal's symmetry and the acoustic sum rule, and find the modes."}, "notes": ["Our DFT code calculated the vibrations at Γ by perturbation theory in HSE06, for the relaxed crystal."], "values": {"lowest_optical_vibration_at_Γ_in_cm⁻¹": 158, "highest_vibration_at_Γ_without_the_longitudinal_shift_in_cm⁻¹": 158}, "structure": {"cell": {"a": 5}, "sites": [["Ag", "4a", 0, 0, 0], ["F", "4b", 0.5, 0.5, 0.5]], "relaxed_in": "HSE06", "starting_structure": "a measured one from the Crystallography Open Database"}, "notes_on_the_results": {"notes": ["Optical vibrations at Γ in cm⁻¹: 158 (×3). Its kinetic energy is 85% F and 15% Ag. In a polar crystal these are the transverse frequencies.", "Each element's frequency in cm⁻¹, if one of its atoms moved in every primitive cell, all in step, with the other atoms held, as a root mean square over sites and directions: Ag 61 and F 146. That leaves out the forces between an atom and its own copies, the nearest 3.5 Å away, so an atom that moved alone could be far faster. The root mean square of all the frequencies at Γ, with the three acoustic ones as zero, is 112 cm⁻¹."]}, "run_times": {"this_calculation": ["Our DFT code, HSE06 DFPT Γ-point phonons with their ground state (2 atoms, 9×9×9 k-mesh): 97 s on 16 vCPUs (Intel Xeon)."]}}